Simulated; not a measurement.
{"formula": "Er2UO6", "space_group": "Immm", "property": "band gap", "method": {"name": "HSE06, without phonons or spin–orbit coupling, but for the values that name the coupling", "program": "our DFT code", "known_error": "In our three tests on gaps that end in an empty f level, HSE06 without spin–orbit coupling lay 0 to 1.1 eV above the measured optical gap."}, "notes": ["HSE06's band edges were sought on its k-mesh, at points where the ground state's bands lie at or near their edges, and where its own levels pointed to a narrower gap. So a place that symmetry doesn't fix is usually taken from those bands, and is only rough.", "Real 4f levels can lie within the gap, and absorb light below it.", "Coordinates of k are in the reciprocal axes of the conventional cell.", "The remaining notes are on the crystal's structure and ground state.", "Er is calculated as trivalent, with its 4f electrons held in the core, so their moment and levels are left out. Its PAW file is pslibrary's, regenerated with an added f projector that was set by agreement with VASP.", "The ground state's values with spin–orbit coupling are our DFT code's without it, plus the changes that VASP finds in r²SCAN, since our DFT code can't add it with our PAW files that hold 4f electrons in the core."], "caution": "The crystal's structure or ground state is in some doubt; see the notes after the results.", "structure": {"cell": {"a": 3.787, "b": 5.271, "c": 10.965}, "sites": [["Er", "4i", 0, 0, 0.3329], ["U", "2a", 0, 0, 0], ["O", "4h", 0, 0.2642, 0.5], ["O", "8l", 0, 0.2428, 0.1578]], "relaxed_in": "r²SCAN", "starting_structure": "a calculated one from the Alexandria database"}, "values": {"band_gap_eV": 3.03, "gap_type": "indirect", "valence_top_at": "near k = (0.38, 0, 0)", "conduction_bottom_at": "zone-boundary point k = (0.5, 0, 0.5)", "least_direct_gap_eV": 3.14, "least_direct_gap_at": "near k = (0.44, 0, 0.17)", "band_gap_with_spin_orbit_eV": 2.92, "least_direct_gap_with_spin_orbit_eV": 3.03}, "ground_state": {"method": "r²SCAN", "program": "our DFT code", "energy_above_hull_meV_per_atom": 0, "band_gap_eV": 1.84, "band_gap_with_spin_orbit_eV": 1.73, "magnetic_order_without_4f_moments": "none"}, "notes_on_the_results": {"notes": ["The gap with spin–orbit coupling is HSE06's, less the 0.11 eV that the coupling takes from the gap in VASP's r²SCAN on this structure. That is only an estimate, and may be too wide, since VASP's band edges weren't searched for. The least direct gap with it is estimated in the same way. The coupling can't be added in our DFT code, since our PAW files with 4f electrons in the core are only scalar-relativistic.", "The remaining notes are on the crystal's structure and ground state.", "The ground state's band edges weren't searched for again with spin–orbit coupling, so its gap with that may be too wide."]}, "run_times": {"this_property": ["Our DFT code, HSE06 single point with band energies (9 atoms, 135 k-points, bands at 9 k-points): 2.2 min on 16 vCPUs (Intel Xeon)."]}}